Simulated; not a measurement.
{"subject": "A step of wet etching: the In–O bond of In(OH)₂(H₂O)–OIn(OH)₂(H₂O), attacked in water by acetic acid, with 3 further water molecules", "context": "The cluster is a free molecule that stands for one site of In₂O₃, with no lattice to hold it. A metal starts with at most four neighbours here, fewer than it has in many solids, and so may react far more easily than its film. Its levels include its uptake of water, which is taken to be fast, so they aren't like for like with a nonmetal's. It can take up only the case's own few waters, which it shares with any second metal, so it may still have too few. The etchant is met in etchants and developers with acetic acid. Clusters and etchants are crossed systematically, so this needn't be a workable etch, and one step's rate isn't a film's etch rate.", "cluster_smiles": "[OH][In]([OH])(<-[OH2])[O:2][In:1]([OH])([OH])<-[OH2]", "etchant_smiles": "[OH:3]C(C)=O", "numbered_atoms": "1 is the centre, 2 leaves it, and 3 or an atom like it attacks. Protons on N, O, S and halogens are free to move, so the names are of the starting forms.", "total_charge": 0, "method": {"search": "A learned potential (OrbMol-v2), with a correction for the solvent that we fitted to DFT, searched at random for the complexes, intermediates and saddles, with protons passing directly or by way of the other molecules. It kept only paths on which the named etchant breaks the named bond, though a water may bind the centre too, and which leave the cluster's other bonds whole. So an attack by another of the molecules, on another bond or on a capping group may be faster. It also left out structures with a further bridge to a metal, which can be much lower. Most of that search ran on a quicker network that we taught to copy the potential, which then refined the lowest. A second search tried more of the waters on each metal, and other ways of sharing them and their protons, at the minima and saddles of the likelier paths, and a third did so again at those that then seemed to decide the barrier. DFT converged those that seemed clearly lower, and ωB97M-V chose among them. B3LYP-D4 binds each of a metal's ligands about 10 kJ/mol more weakly than ωB97M-V. That, and its liking for H₃O⁺, were then allowed for in choosing those forms, the paths and the side wells. All structures are closed shells, so no path by way of radicals, or of the solid's own electrons and holes, was searched.", "structures_and_vibrations": "B3LYP-D4 in PySCF, in a C-PCM continuum of water with SMD's radii (but at least 2 Å for metals), then converged the lowest candidates, followed each saddle downhill to both its ends by relaxations in short steps, and gave the vibrations, by differences of its forces. Its basis is def2-SVP on H to F, and def2-TZVP on heavier atoms without the main groups' f functions, with diffuse functions on N, chalcogens and halogens. Every structure, vibration and energy here is from DFT or beyond. ", "energies": "Final energies are single points by PySCF, in the def2-TZVPD basis with density fitting, in SMD's continuum of water at 25 °C, with SMD18's radii for Br and I and at least 2 Å for each metal. Elements past Kr have def2's scalar-relativistic core potentials, and there is no other relativity, no spin–orbit coupling and no counterpoise correction. The second continuum is C-PCM, with 1.2 times the van der Waals radii (1.32 Å for H, and at least 2.4 Å for metals) and no surface tensions. The values in a vacuum are on the same structures. There most ions with two or more negative charges don't bind their last electrons, which only the basis holds in. CCSD(T) is a composite estimate of its basis limit in a vacuum, with ωB97M-V's solvation energy added: Hartree–Fock in quadruple zeta, MP2's correlation extrapolated from triple and quadruple zeta (both by PySCF), and Psi4's DLPNO-CCSD(T) less its local MP2 in triple zeta, with its normal cut-offs, but for a tight one on pairs and looser ones on triples. The bases are jun-cc-pV(n+d)Z for H, B to F and Al to Cl, cc-pwCVnZ for the d block, and aug-cc-pwCVnZ less its highest diffuse shell for the heavier p block, with core potentials from Cu on. The d block's outer cores and the heavier p block's d shells are correlated, and other cores are frozen. On 14 small reactions of ours, the local approximation was 0.014 eV (0.6% of their mean size) from canonical CCSD(T) on average, and at most 0.04 eV (3%), and bound every complex a little too weakly.", "charges_and_bond_orders": "Charges, Wiberg's bond orders (both in intrinsic atomic orbitals) and frontier levels are ωB97M-V's in SMD. Atoms are numbered by their lines in that point's own structure, and angles are in degrees.", "free_energies": "A free energy adds to each method's energy the zero-point and thermal terms of a rigid rotor and harmonic oscillator, with Grimme's free-rotor entropy for soft modes, at 1 mol/L. Each state is the lowest arrangement that was found for it, with no symmetry number or entropy of conformers, so values are for one bond. Changes of conformer and of hydrogen bonds, the moves of protons away from an intermediate's centre or within the reactants' and products' complexes, and a metal's uptake of water are all taken to be fast.", "barriers_and_rates": "The barrier is the largest rise in free energy along the path, from the separate reactants, their complex, or any intermediate that is reached before that rise's top. B3LYP-D4, with estimated thermal terms, judges which minima off the path are so reached. But where such a minimum seemed deep enough to raise the barrier, and its way in lay within about 30 kJ/mol of that top, ωB97M-V at 25 °C settles it for all methods. Every method's barrier is along the path that is lowest by ωB97M-V, which needn't be its own lowest. Rates are Eyring's, with no tunnelling or recrossing. The continuum is that of pure water at 25 °C at every temperature, which is a rough stand-in for a hot or concentrated bath, and its own entropy is counted in the energy. Bringing molecules together costs a gas's entropy here, so a barrier from the separate reactants probably grows too fast with temperature, by roughly 15 kJ/mol in 100 K, and these rates give no reliable activation energy."}, "known_errors": "These calculations missed their check against measurements, in every method. On 31 measured rates of molecules in water, ωB97M-V's barriers are 13 kJ/mol (17%) off on average, which is over a hundredfold in rate. It orders 49 of 53 clearly different pairs of molecules' rates rightly, but its differences are about as far off as the measured ones are large. Against 19 etch rates of Si, Ge and their compounds, each taken as one site's barrier, it's 27 kJ/mol (30%) off, and orders only 16 of 21 clear pairs rightly, so it doesn't predict selectivities. Its 22 activation energies are 30 kJ/mol (51%) too low on average. No molecule tested an oxidation, fluoride's attack on Si, or any bond of Si or Ge but Si–O, and nothing tested HfO₂, ZrO₂, a low-k film or any III–V compound but AlN. For metals, ωB97M-V's barriers are 15 kJ/mol (29%) too low on average for eight exchanges on dissolved Al and Ga. Against nine etch rates of metals' oxides they are 44 (54%) too low, and order only 8 of 14 clear pairs rightly. In our own tests, three new searches in place of the one, with an earlier and less thorough way of following them up, moved 102 barriers by 4 kJ/mol (6%) on average, 13 of them by over 10, and by at most 26. Converging and vibrating the structures again in a triple-zeta basis on every atom moved 21 smaller cases' barriers by 1.2 kJ/mol (1.4%) on average, and by at most 4. The forces leave out the grid's response. Adding it, on a finer grid, moved 34 structures' free energies by 0.3 kJ/mol on average (0.4% of a typical barrier), and by at most 3.", "separate_reactants": {"about": "The zero of every level is the cluster alone at 1 mol/L, and the etchant together with its waters at 1 mol/L, each in the continuum. The cluster's form has OH(In) and OH(In)(In) in place of the named form's O(In)(In) and OH₂(In), since none was found that is clearly lower by ωB97M-V. Its metal has taken up no more water there, so the other levels include any that it then binds.", "cluster": {"centre": "In6", "centre's_charge": 1.66, "centre's_neighbours": [{"atoms": "In6–O5", "group": "OH(In), which leaves", "length_ang": 2.16, "bond_order": 0.38, "charge": -0.91, "hydrogen_bonds_accepted": 0}, {"atoms": "In6–O7", "group": "OH", "length_ang": 2.063, "bond_order": 0.56, "charge": -0.96, "hydrogen_bonds_accepted": 1, "angle_from_the_leaving_atom": 94}, {"atoms": "In6–O8", "group": "OH", "length_ang": 2.091, "bond_order": 0.5, "charge": -0.92, "hydrogen_bonds_accepted": 1, "angle_from_the_leaving_atom": 99}, {"atoms": "In6–O9", "group": "OH", "length_ang": 2.041, "bond_order": 0.64, "charge": -0.98, "hydrogen_bonds_accepted": 0, "angle_from_the_leaving_atom": 112}], "highest_filled_eV": -10.6, "lowest_empty_eV": -0.136}, "etchant_with_its_waters": {"molecules": "C₂H₄O₂ + 3 H₂O", "highest_filled_eV": -10.681}}, "mechanism": "binding first: the metal takes a new group, beside its waters or in place of one, and the bond breaks afterwards", "lowest_path_found": [{"point": "the reactants' complex", "molecules": "In₂H₁₅O₁₀⁺ + C₂H₃O₂⁻", "free_energy_at_25_C_kJ_per_mol": {"ωB97M-V": -72.9, "PBE0-D3(BJ)": -59.6, "r²SCAN-D4": -83.1, "LC-ωPBE-D3(BJ)": -66.9, "ωB97M-V in C-PCM": -84.8}, "energy_without_thermal_terms_by_ωB97M-V_kJ_per_mol": -143.1, "centre": "In6", "centre's_charge": 1.57, "centre's_neighbours": [{"atoms": "In6–O5", "group": "OH(In), which leaves", "length_ang": 2.184, "bond_order": 0.35, "charge": -0.9, "hydrogen_bonds_accepted": 0}, {"atoms": "In6–O7", "group": "OH", "length_ang": 2.123, "bond_order": 0.46, "charge": -0.93, "hydrogen_bonds_accepted": 1, "angle_from_the_leaving_atom": 87}, {"atoms": "In6–O8", "group": "OH", "length_ang": 2.085, "bond_order": 0.56, "charge": -1.01, "hydrogen_bonds_accepted": 0, "angle_from_the_leaving_atom": 165}, {"atoms": "In6–O9", "group": "OH₂", "length_ang": 2.247, "bond_order": 0.3, "charge": -0.76, "hydrogen_bonds_accepted": 0, "angle_from_the_leaving_atom": 94}, {"atoms": "In6–O14", "group": "OH₂", "length_ang": 2.276, "bond_order": 0.28, "charge": -0.75, "hydrogen_bonds_accepted": 0, "angle_from_the_leaving_atom": 82}, {"atoms": "In6–O15", "group": "OH₂", "length_ang": 2.342, "bond_order": 0.23, "charge": -0.72, "hydrogen_bonds_accepted": 0, "angle_from_the_leaving_atom": 81}]}, {"point": "saddle 1", "what": "Between the two ends of its descents, In6–O10 forms.", "unstable_mode_per_cm": "58i", "that_mode_mostly_changes": ["In6–O10"], "free_energy_at_25_C_kJ_per_mol": {"ωB97M-V": -54.6, "PBE0-D3(BJ)": -37.6, "r²SCAN-D4": -65.2, "LC-ωPBE-D3(BJ)": -46.9, "ωB97M-V in C-PCM": -68.9}, "energy_without_thermal_terms_by_ωB97M-V_kJ_per_mol": -117.2, "centre": "In6", "centre's_charge": 1.55, "centre's_neighbours": [{"atoms": "In6–O5", "group": "OH(In), which leaves", "length_ang": 2.145, "bond_order": 0.38, "charge": -0.91, "hydrogen_bonds_accepted": 0}, {"atoms": "In6–O7", "group": "OH", "length_ang": 2.118, "bond_order": 0.46, "charge": -0.93, "hydrogen_bonds_accepted": 1, "angle_from_the_leaving_atom": 93}, {"atoms": "In6–O8", "group": "OH₂", "length_ang": 2.376, "bond_order": 0.22, "charge": -0.72, "hydrogen_bonds_accepted": 0, "angle_from_the_leaving_atom": 80}, {"atoms": "In6–O9", "group": "OH", "length_ang": 2.137, "bond_order": 0.44, "charge": -0.91, "hydrogen_bonds_accepted": 1, "angle_from_the_leaving_atom": 98}, {"atoms": "In6–O10", "group": "O(C)", "length_ang": 2.794, "bond_order": 0.12, "charge": -0.68, "hydrogen_bonds_accepted": 1, "angle_from_the_leaving_atom": 63}, {"atoms": "In6–O15", "group": "OH", "length_ang": 2.071, "bond_order": 0.58, "charge": -1.0, "hydrogen_bonds_accepted": 0, "angle_from_the_leaving_atom": 144}], "other_imaginary_modes_counted_as_real_per_cm": ["19i"]}, {"point": "intermediate 1", "what": "an intermediate with the bond whole, and a new group other than water on the metal", "molecules": "In₂C₂H₁₆O₁₁ + H₂O", "free_energy_at_25_C_kJ_per_mol": {"ωB97M-V": -88.7, "PBE0-D3(BJ)": -77.7, "r²SCAN-D4": -101.7, "LC-ωPBE-D3(BJ)": -82.9, "ωB97M-V in C-PCM": -111.1}, "energy_without_thermal_terms_by_ωB97M-V_kJ_per_mol": -159.4, "centre": "In6", "centre's_charge": 1.55, "centre's_neighbours": [{"atoms": "In6–O5", "group": "OH(In), which leaves", "length_ang": 2.197, "bond_order": 0.35, "charge": -0.9, "hydrogen_bonds_accepted": 0}, {"atoms": "In6–O7", "group": "OH", "length_ang": 2.107, "bond_order": 0.48, "charge": -0.94, "hydrogen_bonds_accepted": 1, "angle_from_the_leaving_atom": 88}, {"atoms": "In6–O8", "group": "OH₂", "length_ang": 2.285, "bond_order": 0.27, "charge": -0.75, "hydrogen_bonds_accepted": 0, "angle_from_the_leaving_atom": 96}, {"atoms": "In6–O9", "group": "OH", "length_ang": 2.121, "bond_order": 0.46, "charge": -0.92, "hydrogen_bonds_accepted": 1, "angle_from_the_leaving_atom": 90}, {"atoms": "In6–O10", "group": "O(C)", "length_ang": 2.222, "bond_order": 0.34, "charge": -0.67, "hydrogen_bonds_accepted": 0, "angle_from_the_leaving_atom": 91}, {"atoms": "In6–O15", "group": "OH₂", "length_ang": 2.297, "bond_order": 0.27, "charge": -0.75, "hydrogen_bonds_accepted": 0, "angle_from_the_leaving_atom": 178}]}, {"point": "saddle 2", "what": "Between the two ends of its descents, In6–O10 forms.", "unstable_mode_per_cm": "56i", "that_mode_mostly_changes": ["In6–O10"], "free_energy_at_25_C_kJ_per_mol": {"ωB97M-V": -76.7, "PBE0-D3(BJ)": -48.5, "r²SCAN-D4": -83.2, "LC-ωPBE-D3(BJ)": -62.4, "ωB97M-V in C-PCM": -99.2}, "energy_without_thermal_terms_by_ωB97M-V_kJ_per_mol": -130.6, "centre": "In6", "centre's_charge": 1.53, "centre's_neighbours": [{"atoms": "In6–O5", "group": "OH(In), which leaves", "length_ang": 2.129, "bond_order": 0.42, "charge": -0.9, "hydrogen_bonds_accepted": 0}, {"atoms": "In6–O1", "group": "OH₂", "length_ang": 2.271, "bond_order": 0.28, "charge": -0.76, "hydrogen_bonds_accepted": 0, "angle_from_the_leaving_atom": 88}, {"atoms": "In6–O7", "group": "OH₂", "length_ang": 2.266, "bond_order": 0.28, "charge": -0.77, "hydrogen_bonds_accepted": 0, "angle_from_the_leaving_atom": 91}, {"atoms": "In6–O9", "group": "OH₂", "length_ang": 2.414, "bond_order": 0.2, "charge": -0.72, "hydrogen_bonds_accepted": 0, "angle_from_the_leaving_atom": 87}, {"atoms": "In6–O10", "group": "O(C)", "length_ang": 2.604, "bond_order": 0.16, "charge": -0.66, "hydrogen_bonds_accepted": 0, "angle_from_the_leaving_atom": 90}, {"atoms": "In6–O13", "group": "O(C)", "length_ang": 2.279, "bond_order": 0.29, "charge": -0.68, "hydrogen_bonds_accepted": 0, "angle_from_the_leaving_atom": 88}, {"atoms": "In6–O15", "group": "OH", "length_ang": 2.078, "bond_order": 0.56, "charge": -1.01, "hydrogen_bonds_accepted": 0, "angle_from_the_leaving_atom": 177}], "other_imaginary_modes_counted_as_real_per_cm": ["37i"]}, {"point": "intermediate 2", "what": "an intermediate with the bond whole, and a new group other than water on the metal", "molecules": "In₂C₂H₁₆O₁₁ + H₂O", "free_energy_at_25_C_kJ_per_mol": {"ωB97M-V": -96.4, "PBE0-D3(BJ)": -80.0, "r²SCAN-D4": -112.4, "LC-ωPBE-D3(BJ)": -88.2, "ωB97M-V in C-PCM": -124.1}, "energy_without_thermal_terms_by_ωB97M-V_kJ_per_mol": -153.7, "centre": "In6", "centre's_charge": 1.56, "centre's_neighbours": [{"atoms": "In6–O5", "group": "OH(In), which leaves", "length_ang": 2.14, "bond_order": 0.4, "charge": -0.9, "hydrogen_bonds_accepted": 0}, {"atoms": "In6–O7", "group": "OH₂", "length_ang": 2.237, "bond_order": 0.31, "charge": -0.76, "hydrogen_bonds_accepted": 0, "angle_from_the_leaving_atom": 83}, {"atoms": "In6–O8", "group": "OH", "length_ang": 2.107, "bond_order": 0.49, "charge": -0.95, "hydrogen_bonds_accepted": 1, "angle_from_the_leaving_atom": 96}, {"atoms": "In6–O9", "group": "OH₂", "length_ang": 2.181, "bond_order": 0.35, "charge": -0.8, "hydrogen_bonds_accepted": 0, "angle_from_the_leaving_atom": 102}, {"atoms": "In6–O10", "group": "O(C)", "length_ang": 2.305, "bond_order": 0.28, "charge": -0.65, "hydrogen_bonds_accepted": 0, "angle_from_the_leaving_atom": 101}, {"atoms": "In6–O13", "group": "O(C)", "length_ang": 2.296, "bond_order": 0.28, "charge": -0.65, "hydrogen_bonds_accepted": 0, "angle_from_the_leaving_atom": 155}], "imaginary_modes_counted_as_real_per_cm": ["67i"]}, {"point": "saddle 3", "what": "Between the two ends of its descents, In6–O5 breaks.", "unstable_mode_per_cm": "94i", "that_mode_mostly_changes": ["O5–In6"], "free_energy_at_25_C_kJ_per_mol": {"ωB97M-V": -58.6, "PBE0-D3(BJ)": -44.1, "r²SCAN-D4": -72.1, "LC-ωPBE-D3(BJ)": -48.7, "ωB97M-V in C-PCM": -84.8}, "energy_without_thermal_terms_by_ωB97M-V_kJ_per_mol": -131.6, "centre": "In6", "centre's_charge": 1.53, "centre's_neighbours": [{"atoms": "In6–O5", "group": "OH(In), which leaves", "length_ang": 2.911, "bond_order": 0.09, "charge": -0.91, "hydrogen_bonds_accepted": 1}, {"atoms": "In6–O7", "group": "OH", "length_ang": 2.093, "bond_order": 0.5, "charge": -0.91, "hydrogen_bonds_accepted": 1, "angle_from_the_leaving_atom": 86}, {"atoms": "In6–O8", "group": "OH", "length_ang": 2.088, "bond_order": 0.52, "charge": -0.93, "hydrogen_bonds_accepted": 1, "angle_from_the_leaving_atom": 78}, {"atoms": "In6–O9", "group": "OH₂", "length_ang": 2.274, "bond_order": 0.29, "charge": -0.76, "hydrogen_bonds_accepted": 0, "angle_from_the_leaving_atom": 83}, {"atoms": "In6–O10", "group": "O(C)", "length_ang": 2.355, "bond_order": 0.25, "charge": -0.65, "hydrogen_bonds_accepted": 0, "angle_from_the_leaving_atom": 138}, {"atoms": "In6–O13", "group": "O(C)", "length_ang": 2.31, "bond_order": 0.28, "charge": -0.66, "hydrogen_bonds_accepted": 0, "angle_from_the_leaving_atom": 165}, {"atoms": "In6–O15", "group": "OH₂", "length_ang": 2.327, "bond_order": 0.24, "charge": -0.76, "hydrogen_bonds_accepted": 0, "angle_from_the_leaving_atom": 57}]}, {"point": "the products' complex", "molecules": "InC₂H₉O₆ + InH₇O₅ + H₂O", "free_energy_at_25_C_kJ_per_mol": {"ωB97M-V": -63.8, "PBE0-D3(BJ)": -55.5, "r²SCAN-D4": -80.1, "LC-ωPBE-D3(BJ)": -57.9, "ωB97M-V in C-PCM": -84.1}, "energy_without_thermal_terms_by_ωB97M-V_kJ_per_mol": -133.8, "centre": "In6", "centre's_charge": 1.55, "centre's_neighbours": [{"atoms": "In6–O5", "group": "OH(In), which leaves", "length_ang": 3.79, "bond_order": 0, "charge": -0.91, "hydrogen_bonds_accepted": 1}, {"atoms": "In6–O7", "group": "OH", "length_ang": 2.099, "bond_order": 0.49, "charge": -0.92, "hydrogen_bonds_accepted": 1}, {"atoms": "In6–O8", "group": "OH", "length_ang": 2.099, "bond_order": 0.51, "charge": -0.94, "hydrogen_bonds_accepted": 1}, {"atoms": "In6–O9", "group": "OH₂", "length_ang": 2.251, "bond_order": 0.3, "charge": -0.76, "hydrogen_bonds_accepted": 0}, {"atoms": "In6–O10", "group": "O(C)", "length_ang": 2.329, "bond_order": 0.27, "charge": -0.65, "hydrogen_bonds_accepted": 0}, {"atoms": "In6–O13", "group": "O(C)", "length_ang": 2.296, "bond_order": 0.28, "charge": -0.66, "hydrogen_bonds_accepted": 0}, {"atoms": "In6–O15", "group": "OH₂", "length_ang": 2.259, "bond_order": 0.28, "charge": -0.76, "hydrogen_bonds_accepted": 0}]}], "barrier": {"at_25_C_kJ_per_mol": {"ωB97M-V": 37.8, "PBE0-D3(BJ)": 35.8, "r²SCAN-D4": 40.2, "LC-ωPBE-D3(BJ)": 39.5, "ωB97M-V in C-PCM": 40.0}, "range_over_the_methods_kJ_per_mol": 4.4, "that_range_as_percent_of_ωB97M-V's_barrier": 12, "by_ωB97M-V_it_runs": "from intermediate 2 to saddle 3", "its_parts_by_ωB97M-V_kJ_per_mol": {"energy_in_a_vacuum": 7.0, "the_continuum": 15.0, "zero_point_energy": 11.9, "thermal_enthalpy": -4.5, "minus_T_times_entropy": 8.4}, "the_same_rise_by_the_structures'_B3LYP-D4_kJ_per_mol": 35.7}, "rates": [{"celsius": 25, "barrier_by_ωB97M-V_kJ_per_mol": 37.8, "log10_of_the_rate_per_second_with_1_mol_per_L_of_etchant": {"ωB97M-V": 6.2, "PBE0-D3(BJ)": 6.5, "r²SCAN-D4": 5.7, "LC-ωPBE-D3(BJ)": 5.9, "ωB97M-V in C-PCM": 5.8}}, {"celsius": 80, "barrier_by_ωB97M-V_kJ_per_mol": 39.0, "log10_of_the_rate_per_second_with_1_mol_per_L_of_etchant": {"ωB97M-V": 7.1, "PBE0-D3(BJ)": 7.4, "r²SCAN-D4": 6.7, "LC-ωPBE-D3(BJ)": 6.9, "ωB97M-V in C-PCM": 6.8}}], "net_reaction": {"about": "That bond's reaction with the neutral reagent, between separate molecules in the continuum with no explicit water, each at 1 mol/L but for water, which is pure. The form of [OH][In]([OH])(<-[OH2])[O][In]([OH])([OH])<-[OH2] that is used has OH(In) and OH(In)(In) in place of the named form's O(In)(In) and OH₂(In), since none was found that is clearly lower by ωB97M-V. Against eight measured equilibria, ωB97M-V's net reactions are 28 kJ/mol (109%) too favourable for the four in which HF replaces a borate's OH, and 6 (47%) off on average for the rest.", "smiles": "CC(=O)O + [OH][In]([OH])(<-[OH2])[O][In]([OH])([OH])<-[OH2] >> CC(=O)[O][In]([OH])([OH])<-[OH2] + [OH][In]([OH])([OH])<-[OH2]", "free_energy_at_25_C_kJ_per_mol": {"ωB97M-V": 8.5, "PBE0-D3(BJ)": 9.1, "r²SCAN-D4": 11.6, "LC-ωPBE-D3(BJ)": 8.7, "CCSD(T)": 9.0, "ωB97M-V in C-PCM": 16.0}, "energy_without_thermal_terms_by_ωB97M-V_kJ_per_mol": 27.7}, "other_saddles_or_held_points": {"about": "These are the structures' own B3LYP-D4 energies, with no thermal terms, above the reactants' complex. None is on the paths above.", "list": [{"between": ["the products' complex", "intermediate 1"], "is_a_saddle": true, "energy_kJ_per_mol": 27.0, "changing_bonds_ang": ["O–In 2.90", "In–O 2.32"]}]}, "starts_in_the_search": 9590, "series": ["M(OH)₂(H₂O)–OM(OH)₂(H₂O), in which what changes is the element M", "In(OH)₂(H₂O) bound to a metal through O, in which what changes is the group that leaves", "In(OH)₂(H₂O)–OIn(OH)₂(H₂O) with each etchant"], "structures_ang": {"the separate cluster": ["O 0.322 1.838 3.271", "In 0.537 1.237 1.348", "O 1.541 2.060 -0.217", "O 1.267 -0.824 1.585", "O -1.245 0.577 0.370", "In -0.916 -0.709 -1.333", "O 0.227 0.681 -2.341", "O 0.391 -2.078 -0.445", "O -2.656 -1.521 -2.023", "H 0.375 2.805 3.319", "H 1.168 1.620 -1.017", "H 0.954 -1.406 0.780", "H 2.234 -0.898 1.639", "H 0.788 0.245 -3.000", "H -0.058 -2.907 -0.220", "H -1.901 0.219 0.989", "H -3.028 -0.939 -2.705"], "the reactants' complex": ["O 1.205 1.607 1.105", "In -0.813 1.941 0.715", "O -1.838 3.709 0.873", "O -1.475 1.327 2.783", "O -1.660 0.079 0.166", "In -0.787 -1.808 0.831", "O -1.247 -1.197 2.812", "O -0.224 -3.808 1.019", "O 1.304 -0.995 0.945", "O 2.704 -0.893 -1.396", "C 2.121 0.028 -2.022", "C 2.910 1.224 -2.510", "O 0.858 0.031 -2.235", "O -0.452 -2.058 -1.407", "O -2.986 -2.540 0.494", "O -0.424 2.214 -1.524", "H 1.433 1.922 1.993", "H -1.770 4.196 0.038", "H -0.951 1.732 3.491", "H -1.355 0.297 2.870", "H -0.578 -1.521 3.433", "H -0.294 -4.072 1.949", "H 1.302 0.013 1.065", "H 1.805 -1.133 0.101", "H -1.865 0.055 -0.781", "H 2.788 2.031 -1.767", "H 2.518 1.592 -3.469", "H 3.979 0.991 -2.595", "H 0.089 -1.268 -1.753", "H 0.073 -2.850 -1.603", "H -3.524 -1.897 0.002", "H -3.043 -3.368 -0.012", "H 0.084 1.423 -1.882", "H 0.112 2.996 -1.728"], "saddle 1": ["O 1.202 0.074 2.853", "In 0.582 1.611 1.330", "O 0.553 3.171 2.688", "O -1.573 1.097 1.477", "O 1.053 0.075 -0.055", "In 0.093 -1.843 -0.040", "O 0.661 -2.255 1.959", "O 2.230 -2.446 -0.886", "O -1.860 -1.186 0.528", "O -0.195 -0.293 -2.345", "C -1.298 0.310 -2.513", "C -2.407 -0.431 -3.235", "O -1.534 1.480 -2.087", "O -0.040 2.839 -0.469", "O -0.426 -3.466 -1.216", "O 2.776 2.257 0.963", "H 0.769 0.193 3.712", "H -0.364 3.446 2.835", "H -1.895 1.088 2.392", "H -1.751 0.130 1.078", "H 1.448 -2.820 1.988", "H 2.957 -2.023 -0.399", "H 0.994 -0.894 2.541", "H -2.461 -1.182 -0.231", "H 0.797 0.337 -0.968", "H -2.853 -1.151 -2.528", "H -2.003 -1.008 -4.078", "H -3.196 0.250 -3.582", "H -0.568 2.279 -1.141", "H 0.717 3.203 -0.954", "H 2.409 -3.399 -0.840", "H -1.387 -3.581 -1.163", "H 3.335 1.531 0.637", "H 3.230 2.605 1.749"], "intermediate 1": ["O -3.195 -1.144 -0.343", "In -1.894 -0.904 -1.959", "O -2.735 1.192 -2.287", "O -2.188 -1.534 -3.886", "O -0.138 0.087 -1.309", "In 0.391 0.037 0.823", "O 0.157 2.130 0.864", "O -1.751 -0.201 1.582", "O 0.386 -2.083 0.762", "O 2.552 0.136 0.317", "C 3.570 0.215 1.091", "C 4.917 0.286 0.409", "O 3.500 0.242 2.346", "O -2.159 2.714 -0.220", "O 1.004 0.058 3.036", "O -0.724 -2.755 -1.416", "H -2.525 1.791 -1.500", "H -3.701 1.199 -2.382", "H -2.363 -0.582 0.857", "H -2.123 0.665 1.810", "H -2.134 3.653 -0.455", "H -2.657 -0.843 -4.378", "H -3.349 -2.087 -0.177", "H 1.299 -2.406 0.782", "H -0.122 1.004 -1.624", "H 4.958 1.196 -0.210", "H 5.033 -0.574 -0.268", "H 5.737 0.300 1.138", "H -1.264 2.516 0.210", "H 0.227 2.456 1.773", "H 0.821 -0.791 3.470", "H 2.008 0.110 2.924", "H -0.253 -2.550 -0.509", "H -1.283 -3.535 -1.273"], "saddle 2": ["O 2.442 0.214 1.002", "In -0.948 -1.013 1.786", "O 0.812 -0.466 2.831", "O -0.050 -2.726 0.880", "O -0.477 0.351 0.140", "In 1.338 0.441 -0.970", "O 1.546 -1.814 -0.861", "O -2.946 -1.305 1.242", "O 1.529 2.721 -0.202", "O 0.119 -0.483 -3.077", "C -0.156 0.715 -3.337", "C -0.938 1.098 -4.568", "O 0.230 1.651 -2.551", "O -1.915 0.824 2.973", "O 3.157 0.589 -1.963", "O -1.456 -2.251 3.752", "H 1.260 -2.176 -1.713", "H 0.639 0.264 3.444", "H 0.430 -3.249 1.539", "H 1.093 2.850 0.657", "H 0.906 -2.225 -0.149", "H 1.805 -0.024 1.784", "H 2.905 1.024 1.261", "H 1.057 3.312 -0.812", "H -1.242 0.493 -0.437", "H -1.828 1.673 -4.272", "H -1.239 0.214 -5.144", "H -0.318 1.756 -5.197", "H -3.004 -2.111 0.707", "H -2.847 0.944 2.729", "H -1.061 -1.870 4.553", "H 3.055 1.199 -2.709", "H -2.411 -2.286 3.929", "H -1.486 1.667 2.751"], "intermediate 2": ["O 2.789 -0.772 0.626", "In 2.063 1.237 0.526", "O 1.889 1.255 -1.630", "O 3.805 2.398 0.580", "O 0.112 0.345 0.954", "In -0.867 -0.873 -0.507", "O 0.877 -2.224 -0.138", "O -2.428 0.483 -0.910", "O 0.155 -0.306 -2.348", "O -2.115 -2.251 0.857", "C -2.402 -3.022 -0.113", "C -3.234 -4.251 0.108", "O -1.944 -2.753 -1.270", "O -1.370 2.902 -0.869", "O 2.110 1.357 2.895", "O 0.806 3.181 0.622", "H 3.589 -0.871 0.090", "H 1.676 2.146 -1.946", "H 4.207 2.347 1.459", "H 1.128 -2.737 -0.922", "H 1.719 -1.664 0.143", "H -3.142 0.368 -0.266", "H -0.447 0.143 -2.962", "H 0.942 0.435 -2.065", "H -0.510 1.016 1.274", "H -2.548 -5.088 0.320", "H -3.807 -4.500 -0.794", "H -3.900 -4.124 0.971", "H -1.807 1.993 -0.853", "H -2.075 3.534 -0.666", "H 1.297 0.990 3.282", "H 2.161 2.269 3.226", "H -0.027 3.100 0.065", "H 1.297 3.937 0.264"], "saddle 3": ["O 3.036 -0.495 0.918", "In 2.377 1.622 0.435", "O 2.350 1.062 -1.579", "O 4.037 2.512 1.254", "O 0.688 1.206 1.580", "In -0.769 -0.846 0.115", "O 1.060 -1.859 0.027", "O -2.250 0.587 0.450", "O -0.158 0.406 -1.682", "O -2.083 -2.740 0.598", "C -2.360 -2.902 -0.629", "C -3.216 -4.049 -1.088", "O -1.884 -2.086 -1.483", "O -1.284 2.751 -0.669", "O -0.414 -0.919 2.414", "O 1.252 3.529 -0.220", "H 2.263 -1.092 0.587", "H 2.939 0.305 -1.721", "H 3.908 3.472 1.281", "H 1.259 -2.092 -0.892", "H 3.124 -0.663 1.870", "H -2.467 0.619 1.394", "H -0.571 1.294 -1.593", "H 0.841 0.598 -1.704", "H 0.061 1.944 1.589", "H -2.578 -4.762 -1.633", "H -3.979 -3.686 -1.791", "H -3.689 -4.560 -0.241", "H -1.735 2.011 -0.151", "H -1.982 3.331 -1.004", "H 0.200 -1.628 2.661", "H 0.132 -0.071 2.352", "H 0.297 3.300 -0.396", "H 1.594 3.901 -1.049"], "the products' complex": ["O 2.873 -0.511 0.934", "In 2.384 1.664 0.508", "O 2.298 1.095 -1.501", "O 4.177 2.580 0.949", "O 1.053 1.565 2.114", "In -0.825 -0.915 -0.051", "O 1.020 -1.912 -0.144", "O -2.322 0.522 0.267", "O -0.166 0.412 -1.746", "O -2.079 -2.782 0.552", "C -2.390 -3.006 -0.658", "C -3.232 -4.192 -1.035", "O -1.955 -2.222 -1.563", "O -1.331 2.724 -0.692", "O -0.285 -0.587 2.118", "O 1.167 3.506 -0.161", "H 2.142 -1.102 0.508", "H 2.883 0.336 -1.650", "H 4.142 2.936 1.849", "H 1.252 -2.113 -1.063", "H 2.877 -0.723 1.881", "H -2.602 0.501 1.194", "H -0.603 1.287 -1.656", "H 0.834 0.629 -1.698", "H 0.475 2.343 2.137", "H -2.567 -4.960 -1.464", "H -3.958 -3.911 -1.810", "H -3.743 -4.612 -0.160", "H -1.795 1.955 -0.225", "H -2.021 3.327 -1.006", "H 0.312 -1.278 2.447", "H 0.255 0.295 2.162", "H 0.219 3.256 -0.353", "H 1.510 3.893 -0.983"]}, "run_times": ["search by a learned potential (OrbMol-v2) plus a model of solvation (34 atoms): 733 s on 32 vCPUs (AMD EPYC).", "convergence of saddles, with the descents to their ends, by B3LYP-D4 in C-PCM water, in PySCF, 9 runs (34 atoms): 1,020 to 2,386 s each on 16 vCPUs (AMD EPYC).", "relaxation of the lowest candidates by B3LYP-D4 in C-PCM water, in PySCF, 9 runs (34 atoms): 299 to 1,248 s each on 16 vCPUs (AMD EPYC, Intel Xeon).", "search by a learned potential (OrbMol-v2) plus a model of solvation, 8 runs (15 to 34 atoms): 74 to 1,931 s each on 16 vCPUs (AMD EPYC, Intel Xeon).", "vibrations by B3LYP-D4 in C-PCM water, in PySCF, 8 runs (34 atoms): 1,344 to 2,263 s each on 32 vCPUs (AMD EPYC).", "def2-TZVPD single points in PySCF, in four functionals in SMD water, and in ωB97M-V also in C-PCM and a vacuum, 17 runs (34 atoms): 1,213 to 2,027 s each on 8 vCPUs (AMD EPYC, Intel Xeon).", "relaxation of the lowest candidates by B3LYP-D4 in C-PCM water, in PySCF, 2 runs (17 atoms): 216 to 218 s each on 8 vCPUs (AMD EPYC, Intel Xeon).", "vibrations by B3LYP-D4 in C-PCM water, in PySCF, 4 runs (15 to 17 atoms): 131 to 355 s each on 16 vCPUs (AMD EPYC).", "def2-TZVPD single points in PySCF, in four functionals in SMD water, and in ωB97M-V also in C-PCM and a vacuum, 6 runs (8 to 17 atoms): 44 to 475 s each on 4 vCPUs (AMD EPYC).", "relaxation of the lowest candidates by B3LYP-D4 in C-PCM water, in PySCF, 4 runs (8 to 17 atoms): 30 to 272 s each on 4 vCPUs (AMD EPYC, Intel Xeon).", "search by a learned potential (OrbMol-v2) plus a model of solvation, 2 runs (8 to 10 atoms): 22 to 211 s each on 4 vCPUs (AMD EPYC).", "vibrations by B3LYP-D4 in C-PCM water, in PySCF, 2 runs (8 to 10 atoms): 50 to 196 s each on 4 vCPUs (AMD EPYC)."]}